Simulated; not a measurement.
{"subject": "A step of wet etching: the Ge–O bond of GeCl₂(OH)–OGeH₃, attacked in water by H₃O⁺ (hydrolysis), with 3 further water molecules", "context": "The cluster is a free molecule that stands for one site of GeO₂, with no lattice to hold it. The etchant is met in acid baths. Clusters and etchants are crossed systematically, so this needn't be a workable etch, and one step's rate isn't a film's etch rate.", "cluster_smiles": "[OH][Ge:1]([Cl])([Cl])[O:2][GeH3]", "etchant_smiles": "[OH3+:3]", "numbered_atoms": "1 is the centre, 2 leaves it, and 3 or an atom like it attacks. Protons on N, O, S and halogens are free to move, so the names are of the starting forms.", "total_charge": 1, "method": {"search": "A learned potential (OrbMol-v2), with a correction for the solvent that we fitted to DFT, searched at random for the complexes, intermediates and saddles, with protons passing directly or by way of the other molecules. It kept only paths on which the named etchant breaks the named bond, though a water may bind the centre too, and which leave the cluster's other bonds whole. So an attack by another of the molecules, on another bond or on a capping group may be faster. Most of that search ran on a quicker network that we taught to copy the potential, which then refined the lowest. All structures are closed shells, so no path by way of radicals, or of the solid's own electrons and holes, was searched.", "structures_and_vibrations": "B3LYP-D4 in PySCF, in a C-PCM continuum of water with SMD's radii (but at least 2 Å for metals), then converged the lowest candidates, followed each saddle downhill to both its ends by relaxations in short steps, and gave the vibrations, by differences of its forces. Its basis is def2-SVP on H to F, and def2-TZVP on heavier atoms without the main groups' f functions, with diffuse functions on N, chalcogens and halogens. Every structure, vibration and energy here is from DFT or beyond. ", "energies": "Final energies are single points by PySCF, in the def2-TZVPD basis with density fitting, in SMD's continuum of water at 25 °C, with SMD18's radii for Br and I and at least 2 Å for each metal. Elements past Kr have def2's scalar-relativistic core potentials, and there is no other relativity, no spin–orbit coupling and no counterpoise correction. The second continuum is C-PCM, with 1.2 times the van der Waals radii (1.32 Å for H, and at least 2.4 Å for metals) and no surface tensions. The values in a vacuum are on the same structures. There most ions with two or more negative charges don't bind their last electrons, which only the basis holds in. CCSD(T) is a composite estimate of its basis limit in a vacuum, with ωB97M-V's solvation energy added: Hartree–Fock in quadruple zeta, MP2's correlation extrapolated from triple and quadruple zeta (both by PySCF), and Psi4's DLPNO-CCSD(T) less its local MP2 in triple zeta, with its normal cut-offs, but for a tight one on pairs and looser ones on triples. The bases are jun-cc-pV(n+d)Z for H, B to F and Al to Cl, cc-pwCVnZ for the d block, and aug-cc-pwCVnZ less its highest diffuse shell for the heavier p block, with core potentials from Cu on. The d block's outer cores and the heavier p block's d shells are correlated, and other cores are frozen. On 14 small reactions of ours, the local approximation was 0.014 eV (0.6% of their mean size) from canonical CCSD(T) on average, and at most 0.04 eV (3%), and bound every complex a little too weakly.", "charges_and_bond_orders": "Charges, Wiberg's bond orders (both in intrinsic atomic orbitals) and frontier levels are ωB97M-V's in SMD. Atoms are numbered by their lines in that point's own structure, and angles are in degrees.", "free_energies": "A free energy adds to each method's energy the zero-point and thermal terms of a rigid rotor and harmonic oscillator, with Grimme's free-rotor entropy for soft modes, at 1 mol/L. Each state is the lowest arrangement that was found for it, with no symmetry number or entropy of conformers, so values are for one bond. Changes of conformer and of hydrogen bonds, the moves of protons away from an intermediate's centre or within the reactants' and products' complexes, and a metal's uptake of water are all taken to be fast.", "barriers_and_rates": "The barrier is the largest rise in free energy along the path, from the separate reactants, their complex, or any intermediate that is reached before that rise's top. B3LYP-D4, with estimated thermal terms, judges which minima off the path are so reached. But where such a minimum seemed deep enough to raise the barrier, and its way in lay within about 30 kJ/mol of that top, ωB97M-V at 25 °C settles it for all methods. Every method's barrier is along the path that is lowest by ωB97M-V, which needn't be its own lowest. Rates are Eyring's, with no tunnelling or recrossing. The continuum is that of pure water at 25 °C at every temperature, which is a rough stand-in for a hot or concentrated bath, and its own entropy is counted in the energy. Bringing molecules together costs a gas's entropy here, so a barrier from the separate reactants probably grows too fast with temperature, by roughly 15 kJ/mol in 100 K, and these rates give no reliable activation energy."}, "known_errors": "These calculations missed their check against measurements, in every method. On 31 measured rates of molecules in water, ωB97M-V's barriers are 13 kJ/mol (17%) off on average, which is over a hundredfold in rate. It orders 49 of 53 clearly different pairs of molecules' rates rightly, but its differences are about as far off as the measured ones are large. Against 19 etch rates of Si, Ge and their compounds, each taken as one site's barrier, it's 27 kJ/mol (30%) off, and orders only 16 of 21 clear pairs rightly, so it doesn't predict selectivities. Its 22 activation energies are 30 kJ/mol (51%) too low on average. No molecule tested an oxidation, fluoride's attack on Si, or any bond of Si or Ge but Si–O, and nothing tested HfO₂, ZrO₂, a low-k film or any III–V compound but AlN. Water's own path also runs in such a bath, so a barrier above water's doesn't mean that this etchant slows the step. In our own tests, three new searches in place of the one, with an earlier and less thorough way of following them up, moved 102 barriers by 4 kJ/mol (6%) on average, 13 of them by over 10, and by at most 26. Converging and vibrating the structures again in a triple-zeta basis on every atom moved 21 smaller cases' barriers by 1.2 kJ/mol (1.4%) on average, and by at most 4. The forces leave out the grid's response. Adding it, on a finer grid, moved 34 structures' free energies by 0.3 kJ/mol on average (0.4% of a typical barrier), and by at most 3.", "separate_reactants": {"about": "The zero of every level is the cluster alone at 1 mol/L, and the etchant together with its waters at 1 mol/L, each in the continuum.", "cluster": {"centre": "Ge2", "centre's_charge": 1.45, "centre's_neighbours": [{"atoms": "Ge2–O5", "group": "O(Ge), which leaves", "length_ang": 1.736, "bond_order": 0.85, "charge": -0.92, "hydrogen_bonds_accepted": 0}, {"atoms": "Ge2–O1", "group": "OH", "length_ang": 1.766, "bond_order": 0.8, "charge": -0.84, "hydrogen_bonds_accepted": 0, "angle_from_the_leaving_atom": 105}, {"atoms": "Ge2–Cl3", "group": "Cl", "length_ang": 2.168, "bond_order": 0.84, "charge": -0.33, "hydrogen_bonds_accepted": 0, "angle_from_the_leaving_atom": 112}, {"atoms": "Ge2–Cl4", "group": "Cl", "length_ang": 2.168, "bond_order": 0.84, "charge": -0.33, "hydrogen_bonds_accepted": 0, "angle_from_the_leaving_atom": 112}], "highest_filled_eV": -11.088, "lowest_empty_eV": 0.203, "imaginary_modes_counted_as_real_per_cm": ["27i"]}, "etchant_with_its_waters": {"molecules": "H₃O⁺ + 3 H₂O", "highest_filled_eV": -12.24, "imaginary_modes_counted_as_real_per_cm": ["30i"]}}, "mechanism": "associative: the centre takes a new group, and the bond breaks afterwards", "lowest_path_found": [{"point": "the reactants' complex", "molecules": "Ge₂H₄O₂Cl₂ + H₃O⁺ + 3 H₂O", "free_energy_at_25_C_kJ_per_mol": {"ωB97M-V": 31.5, "PBE0-D3(BJ)": 25.0, "r²SCAN-D4": 25.9, "LC-ωPBE-D3(BJ)": 32.0, "ωB97M-V in C-PCM": 37.3}, "energy_without_thermal_terms_by_ωB97M-V_kJ_per_mol": -37.8, "centre": "Ge2", "centre's_charge": 1.44, "centre's_neighbours": [{"atoms": "Ge2–O5", "group": "O(Ge), which leaves", "length_ang": 1.759, "bond_order": 0.78, "charge": -0.89, "hydrogen_bonds_accepted": 1}, {"atoms": "Ge2–O1", "group": "OH", "length_ang": 1.759, "bond_order": 0.81, "charge": -0.83, "hydrogen_bonds_accepted": 1, "angle_from_the_leaving_atom": 111}, {"atoms": "Ge2–Cl3", "group": "Cl", "length_ang": 2.162, "bond_order": 0.86, "charge": -0.31, "hydrogen_bonds_accepted": 0, "angle_from_the_leaving_atom": 109}, {"atoms": "Ge2–Cl4", "group": "Cl", "length_ang": 2.153, "bond_order": 0.88, "charge": -0.31, "hydrogen_bonds_accepted": 0, "angle_from_the_leaving_atom": 111}]}, {"point": "saddle 1", "what": "Between the two ends of its descents, Ge2–O8 forms.", "unstable_mode_per_cm": "48i", "that_mode_mostly_changes": ["Ge2–O8"], "free_energy_at_25_C_kJ_per_mol": {"ωB97M-V": 50.7, "PBE0-D3(BJ)": 53.1, "r²SCAN-D4": 50.7, "LC-ωPBE-D3(BJ)": 56.1, "ωB97M-V in C-PCM": 54.8}, "energy_without_thermal_terms_by_ωB97M-V_kJ_per_mol": -21.5, "centre": "Ge2", "centre's_charge": 1.43, "centre's_neighbours": [{"atoms": "Ge2–O5", "group": "O(Ge), which leaves", "length_ang": 1.744, "bond_order": 0.83, "charge": -0.89, "hydrogen_bonds_accepted": 1}, {"atoms": "Ge2–O1", "group": "OH", "length_ang": 1.788, "bond_order": 0.73, "charge": -0.8, "hydrogen_bonds_accepted": 1, "angle_from_the_leaving_atom": 113}, {"atoms": "Ge2–Cl3", "group": "Cl", "length_ang": 2.185, "bond_order": 0.83, "charge": -0.35, "hydrogen_bonds_accepted": 0, "angle_from_the_leaving_atom": 104}, {"atoms": "Ge2–Cl4", "group": "Cl", "length_ang": 2.156, "bond_order": 0.88, "charge": -0.3, "hydrogen_bonds_accepted": 0, "angle_from_the_leaving_atom": 117}, {"atoms": "Ge2–O8", "group": "OH₂", "length_ang": 2.778, "bond_order": 0.09, "charge": -0.77, "hydrogen_bonds_accepted": 0, "angle_from_the_leaving_atom": 76}]}, {"point": "intermediate 1", "what": "an adduct", "molecules": "Ge₂H₆O₃Cl₂ + H₃O⁺ + 2 H₂O", "free_energy_at_25_C_kJ_per_mol": {"ωB97M-V": 50.6, "PBE0-D3(BJ)": 51.6, "r²SCAN-D4": 47.6, "LC-ωPBE-D3(BJ)": 56.2, "ωB97M-V in C-PCM": 60.5}, "energy_without_thermal_terms_by_ωB97M-V_kJ_per_mol": -27.0, "centre": "Ge2", "centre's_charge": 1.43, "centre's_neighbours": [{"atoms": "Ge2–O5", "group": "O(Ge), which leaves", "length_ang": 1.776, "bond_order": 0.74, "charge": -0.89, "hydrogen_bonds_accepted": 1}, {"atoms": "Ge2–O1", "group": "OH", "length_ang": 1.789, "bond_order": 0.76, "charge": -0.81, "hydrogen_bonds_accepted": 1, "angle_from_the_leaving_atom": 118}, {"atoms": "Ge2–Cl3", "group": "Cl", "length_ang": 2.241, "bond_order": 0.74, "charge": -0.42, "hydrogen_bonds_accepted": 0, "angle_from_the_leaving_atom": 98}, {"atoms": "Ge2–Cl4", "group": "Cl", "length_ang": 2.182, "bond_order": 0.84, "charge": -0.32, "hydrogen_bonds_accepted": 0, "angle_from_the_leaving_atom": 119}, {"atoms": "Ge2–O9", "group": "OH₂", "length_ang": 2.206, "bond_order": 0.28, "charge": -0.7, "hydrogen_bonds_accepted": 0, "angle_from_the_leaving_atom": 83}]}, {"point": "saddle 2", "what": "Between the two ends of its descents, H17 moves from O10 to O5.", "unstable_mode_per_cm": "290i", "that_mode_mostly_changes": ["O10–H17", "O5–H17"], "free_energy_at_25_C_kJ_per_mol": {"ωB97M-V": 44.4, "PBE0-D3(BJ)": 46.4, "r²SCAN-D4": 39.8, "LC-ωPBE-D3(BJ)": 47.7, "ωB97M-V in C-PCM": 54.9}, "energy_without_thermal_terms_by_ωB97M-V_kJ_per_mol": -20.0, "note": "By ωB97M-V, with the thermal terms, it lies under a neighbouring minimum, and so is no barrier from that side.", "centre": "Ge2", "centre's_charge": 1.45, "centre's_neighbours": [{"atoms": "Ge2–O5", "group": "OH(Ge), which leaves", "length_ang": 1.833, "bond_order": 0.62, "charge": -0.8, "hydrogen_bonds_accepted": 0}, {"atoms": "Ge2–O1", "group": "OH", "length_ang": 1.783, "bond_order": 0.78, "charge": -0.84, "hydrogen_bonds_accepted": 0, "angle_from_the_leaving_atom": 121}, {"atoms": "Ge2–Cl3", "group": "Cl", "length_ang": 2.186, "bond_order": 0.83, "charge": -0.34, "hydrogen_bonds_accepted": 0, "angle_from_the_leaving_atom": 115}, {"atoms": "Ge2–Cl4", "group": "Cl", "length_ang": 2.294, "bond_order": 0.67, "charge": -0.43, "hydrogen_bonds_accepted": 0, "angle_from_the_leaving_atom": 92}, {"atoms": "Ge2–O8", "group": "OH₂", "length_ang": 1.987, "bond_order": 0.43, "charge": -0.69, "hydrogen_bonds_accepted": 0, "angle_from_the_leaving_atom": 88}], "other_changing_bonds": [{"atoms": "O5–H17", "length_ang": 1.152, "bond_order": 0.47}, {"atoms": "O10–H17", "length_ang": 1.274, "bond_order": 0.36}]}, {"point": "intermediate 2", "what": "an adduct", "molecules": "Ge₂H₇O₃Cl₂⁺ + 3 H₂O", "free_energy_at_25_C_kJ_per_mol": {"ωB97M-V": 45.7, "PBE0-D3(BJ)": 49.0, "r²SCAN-D4": 43.1, "LC-ωPBE-D3(BJ)": 49.9, "ωB97M-V in C-PCM": 56.9}, "energy_without_thermal_terms_by_ωB97M-V_kJ_per_mol": -20.9, "centre": "Ge2", "centre's_charge": 1.45, "centre's_neighbours": [{"atoms": "Ge2–O5", "group": "OH(Ge), which leaves", "length_ang": 1.846, "bond_order": 0.6, "charge": -0.78, "hydrogen_bonds_accepted": 0}, {"atoms": "Ge2–O1", "group": "OH", "length_ang": 1.781, "bond_order": 0.79, "charge": -0.84, "hydrogen_bonds_accepted": 0, "angle_from_the_leaving_atom": 120}, {"atoms": "Ge2–Cl3", "group": "Cl", "length_ang": 2.287, "bond_order": 0.68, "charge": -0.43, "hydrogen_bonds_accepted": 0, "angle_from_the_leaving_atom": 91}, {"atoms": "Ge2–Cl4", "group": "Cl", "length_ang": 2.186, "bond_order": 0.84, "charge": -0.33, "hydrogen_bonds_accepted": 0, "angle_from_the_leaving_atom": 115}, {"atoms": "Ge2–O8", "group": "OH₂", "length_ang": 1.979, "bond_order": 0.44, "charge": -0.69, "hydrogen_bonds_accepted": 0, "angle_from_the_leaving_atom": 88}]}, {"point": "saddle 3", "what": "Between the two ends of its descents, H20 moves from O9 to O8.", "unstable_mode_per_cm": "496i", "that_mode_mostly_changes": ["O8–H20", "O9–H20"], "free_energy_at_25_C_kJ_per_mol": {"ωB97M-V": 43.8, "PBE0-D3(BJ)": 46.2, "r²SCAN-D4": 38.6, "LC-ωPBE-D3(BJ)": 46.8, "ωB97M-V in C-PCM": 50.6}, "energy_without_thermal_terms_by_ωB97M-V_kJ_per_mol": -17.7, "note": "By ωB97M-V, with the thermal terms, it lies under a neighbouring minimum, and so is no barrier from that side.", "centre": "Ge2", "centre's_charge": 1.45, "centre's_neighbours": [{"atoms": "Ge2–O5", "group": "OH(Ge), which leaves", "length_ang": 1.968, "bond_order": 0.44, "charge": -0.77, "hydrogen_bonds_accepted": 0}, {"atoms": "Ge2–O1", "group": "OH", "length_ang": 1.785, "bond_order": 0.77, "charge": -0.84, "hydrogen_bonds_accepted": 0, "angle_from_the_leaving_atom": 84}, {"atoms": "Ge2–Cl3", "group": "Cl", "length_ang": 2.189, "bond_order": 0.82, "charge": -0.34, "hydrogen_bonds_accepted": 0, "angle_from_the_leaving_atom": 89}, {"atoms": "Ge2–Cl4", "group": "Cl", "length_ang": 2.293, "bond_order": 0.68, "charge": -0.45, "hydrogen_bonds_accepted": 0, "angle_from_the_leaving_atom": 177}, {"atoms": "Ge2–O9", "group": "OH₂", "length_ang": 1.826, "bond_order": 0.64, "charge": -0.73, "hydrogen_bonds_accepted": 0, "angle_from_the_leaving_atom": 87}], "other_changing_bonds": [{"atoms": "O8–H20", "length_ang": 1.224, "bond_order": 0.4}, {"atoms": "O9–H20", "length_ang": 1.189, "bond_order": 0.43}], "other_imaginary_modes_counted_as_real_per_cm": ["61i"]}, {"point": "intermediate 3", "what": "an adduct", "molecules": "Ge₂H₆O₃Cl₂ + H₃O⁺ + 2 H₂O", "free_energy_at_25_C_kJ_per_mol": {"ωB97M-V": 41.3, "PBE0-D3(BJ)": 44.5, "r²SCAN-D4": 39.8, "LC-ωPBE-D3(BJ)": 46.0, "ωB97M-V in C-PCM": 53.5}, "energy_without_thermal_terms_by_ωB97M-V_kJ_per_mol": -33.9, "centre": "Ge2", "centre's_charge": 1.45, "centre's_neighbours": [{"atoms": "Ge2–O5", "group": "OH(Ge), which leaves", "length_ang": 1.973, "bond_order": 0.43, "charge": -0.77, "hydrogen_bonds_accepted": 0}, {"atoms": "Ge2–O1", "group": "OH", "length_ang": 1.787, "bond_order": 0.76, "charge": -0.84, "hydrogen_bonds_accepted": 0, "angle_from_the_leaving_atom": 84}, {"atoms": "Ge2–Cl3", "group": "Cl", "length_ang": 2.191, "bond_order": 0.82, "charge": -0.35, "hydrogen_bonds_accepted": 0, "angle_from_the_leaving_atom": 89}, {"atoms": "Ge2–Cl4", "group": "Cl", "length_ang": 2.311, "bond_order": 0.66, "charge": -0.47, "hydrogen_bonds_accepted": 0, "angle_from_the_leaving_atom": 177}, {"atoms": "Ge2–O9", "group": "OH", "length_ang": 1.81, "bond_order": 0.69, "charge": -0.8, "hydrogen_bonds_accepted": 1, "angle_from_the_leaving_atom": 87}]}, {"point": "saddle 4", "what": "Between the two ends of its descents, Ge2–O5 breaks.", "unstable_mode_per_cm": "52i", "that_mode_mostly_changes": ["Ge2–O5"], "free_energy_at_25_C_kJ_per_mol": {"ωB97M-V": 57.9, "PBE0-D3(BJ)": 58.3, "r²SCAN-D4": 55.0, "LC-ωPBE-D3(BJ)": 62.5, "ωB97M-V in C-PCM": 63.8}, "energy_without_thermal_terms_by_ωB97M-V_kJ_per_mol": -18.5, "centre": "Ge2", "centre's_charge": 1.43, "centre's_neighbours": [{"atoms": "Ge2–O5", "group": "OH(Ge), which leaves", "length_ang": 2.572, "bond_order": 0.13, "charge": -0.83, "hydrogen_bonds_accepted": 0}, {"atoms": "Ge2–O1", "group": "OH", "length_ang": 1.788, "bond_order": 0.74, "charge": -0.8, "hydrogen_bonds_accepted": 1, "angle_from_the_leaving_atom": 78}, {"atoms": "Ge2–Cl3", "group": "Cl", "length_ang": 2.173, "bond_order": 0.85, "charge": -0.34, "hydrogen_bonds_accepted": 0, "angle_from_the_leaving_atom": 171}, {"atoms": "Ge2–Cl4", "group": "Cl", "length_ang": 2.158, "bond_order": 0.87, "charge": -0.29, "hydrogen_bonds_accepted": 0, "angle_from_the_leaving_atom": 84}, {"atoms": "Ge2–O8", "group": "OH", "length_ang": 1.778, "bond_order": 0.77, "charge": -0.81, "hydrogen_bonds_accepted": 1, "angle_from_the_leaving_atom": 74}], "other_imaginary_modes_counted_as_real_per_cm": ["18i"]}, {"point": "the products' complex", "molecules": "GeH₂O₂Cl₂ + GeH₅O⁺ + 3 H₂O", "free_energy_at_25_C_kJ_per_mol": {"ωB97M-V": 35.1, "PBE0-D3(BJ)": 30.7, "r²SCAN-D4": 32.6, "LC-ωPBE-D3(BJ)": 36.0, "ωB97M-V in C-PCM": 45.4}, "energy_without_thermal_terms_by_ωB97M-V_kJ_per_mol": -35.1, "centre": "Ge2", "centre's_charge": 1.45, "centre's_neighbours": [{"atoms": "Ge2–O5", "group": "OH₂(Ge), which leaves", "length_ang": 4.156, "bond_order": 0, "charge": -0.69, "hydrogen_bonds_accepted": 0}, {"atoms": "Ge2–O1", "group": "OH", "length_ang": 1.757, "bond_order": 0.83, "charge": -0.86, "hydrogen_bonds_accepted": 0}, {"atoms": "Ge2–Cl3", "group": "Cl", "length_ang": 2.16, "bond_order": 0.87, "charge": -0.32, "hydrogen_bonds_accepted": 0}, {"atoms": "Ge2–Cl4", "group": "Cl", "length_ang": 2.159, "bond_order": 0.87, "charge": -0.32, "hydrogen_bonds_accepted": 0}, {"atoms": "Ge2–O10", "group": "OH", "length_ang": 1.767, "bond_order": 0.79, "charge": -0.83, "hydrogen_bonds_accepted": 1}]}], "barrier": {"at_25_C_kJ_per_mol": {"ωB97M-V": 57.9, "PBE0-D3(BJ)": 58.3, "r²SCAN-D4": 55.0, "LC-ωPBE-D3(BJ)": 62.5, "ωB97M-V in C-PCM": 63.8}, "range_over_the_methods_kJ_per_mol": 8.8, "that_range_as_percent_of_ωB97M-V's_barrier": 15, "by_ωB97M-V_it_runs": "from the separate reactants to saddle 4", "its_parts_by_ωB97M-V_kJ_per_mol": {"energy_in_a_vacuum": -20.0, "the_continuum": 1.6, "zero_point_energy": 14.8, "thermal_enthalpy": -6.0, "minus_T_times_entropy": 67.5}, "the_same_rise_by_the_structures'_B3LYP-D4_kJ_per_mol": 59.1}, "rates": [{"celsius": 25, "barrier_by_ωB97M-V_kJ_per_mol": 57.9, "log10_of_the_rate_per_second_with_1_mol_per_L_of_etchant": {"ωB97M-V": 2.7, "PBE0-D3(BJ)": 2.6, "r²SCAN-D4": 3.2, "LC-ωPBE-D3(BJ)": 1.8, "ωB97M-V in C-PCM": 1.6}, "log10_of_the_dilute_rate_constant_from_the_separate_reactants_by_ωB97M-V_L_per_mol_s": 2.7}, {"celsius": 80, "barrier_by_ωB97M-V_kJ_per_mol": 70.0, "log10_of_the_rate_per_second_with_1_mol_per_L_of_etchant": {"ωB97M-V": 2.5, "PBE0-D3(BJ)": 2.5, "r²SCAN-D4": 2.9, "LC-ωPBE-D3(BJ)": 1.8, "ωB97M-V in C-PCM": 1.6}}, {"celsius": 160, "barrier_by_ωB97M-V_kJ_per_mol": 87.4, "log10_of_the_rate_per_second_with_1_mol_per_L_of_etchant": {"ωB97M-V": 2.4, "PBE0-D3(BJ)": 2.4, "r²SCAN-D4": 2.8, "LC-ωPBE-D3(BJ)": 1.9, "ωB97M-V in C-PCM": 1.7}}], "net_reaction": {"about": "That bond's reaction with the neutral reagent, between separate molecules in the continuum with no explicit water, each at 1 mol/L but for water, which is pure. Against eight measured equilibria, ωB97M-V's net reactions are 28 kJ/mol (109%) too favourable for the four in which HF replaces a borate's OH, and 6 (47%) off on average for the rest.", "smiles": "O + [OH][Ge]([Cl])([Cl])[O][GeH3] >> [OH][GeH3] + [OH][Ge]([OH])([Cl])[Cl]", "free_energy_at_25_C_kJ_per_mol": {"ωB97M-V": -0.3, "PBE0-D3(BJ)": -1.0, "r²SCAN-D4": -2.5, "LC-ωPBE-D3(BJ)": 1.0, "CCSD(T)": 1.7, "ωB97M-V in C-PCM": 0.9}, "energy_without_thermal_terms_by_ωB97M-V_kJ_per_mol": 15.6}, "other_saddles_or_held_points": {"about": "These are the structures' own B3LYP-D4 energies, with no thermal terms, above the reactants' complex. None is on the paths above.", "list": [{"between": ["the reactants' complex", "intermediate 2"], "is_a_saddle": true, "energy_kJ_per_mol": 49.8, "changing_bonds_ang": ["Ge–O 2.23", "O–H 1.18", "O–H 1.23"]}, {"between": ["the products' complex", "intermediate 2"], "is_a_saddle": true, "energy_kJ_per_mol": 60.3, "changing_bonds_ang": ["Ge–O 2.29", "O–H 1.79", "O–H 1.07", "O–H 1.42"]}]}, "starts_in_the_search": 10263, "series": ["Ge–OGeH₃, with OH or Cl on the centre, in which what changes is the number of Cl groups on the centre", "GeCl₂(OH)–OGeH₃ with each etchant"], "structures_ang": {"the separate cluster": ["O 2.680 0.138 0.016", "Ge 1.029 0.119 -0.609", "Cl 0.608 1.936 -1.713", "Cl 0.748 -1.526 -1.992", "O 0.010 -0.037 0.787", "Ge -1.814 -0.193 1.002", "H 3.353 0.245 -0.679", "H -2.238 -1.447 0.227", "H -1.949 -0.330 2.520", "H -2.428 1.096 0.440"], "the reactants' complex": ["O 1.309 -0.553 -1.353", "Ge -0.180 -1.491 -1.336", "Cl -1.343 -1.177 -3.130", "Cl 0.434 -3.554 -1.273", "O -1.158 -1.096 0.071", "Ge -2.912 -1.534 0.518", "O 0.874 2.089 -1.571", "O 0.199 0.227 1.892", "O 0.031 2.597 1.005", "O 2.537 -0.514 1.157", "H 1.149 0.429 -1.461", "H -2.992 -1.038 1.962", "H -3.013 -3.054 0.362", "H -3.794 -0.757 -0.464", "H 1.662 2.576 -1.863", "H 0.354 2.517 0.074", "H 0.194 2.290 -2.236", "H -0.372 -0.292 1.244", "H 1.162 -0.081 1.697", "H 0.629 3.226 1.439", "H 0.140 1.218 1.583", "H 2.282 -0.638 0.214", "H 2.807 -1.391 1.471"], "saddle 1": ["O -0.575 -2.049 0.573", "Ge 0.931 -1.366 1.250", "Cl 2.435 -2.902 0.853", "Cl 0.913 -1.213 3.401", "O 1.507 0.019 0.361", "Ge 1.698 1.808 0.799", "O -1.274 -0.879 -1.687", "O -1.023 0.558 1.693", "O 1.098 -0.298 -2.345", "O -2.205 1.359 -0.771", "H -0.566 -3.023 0.536", "H 3.053 2.145 0.165", "H 0.526 2.523 0.123", "H 1.700 1.905 2.326", "H -1.101 -1.390 -0.838", "H -1.683 0.006 -1.395", "H -0.323 -0.661 -2.053", "H -1.712 0.186 2.263", "H -3.159 1.518 -0.855", "H 1.427 -0.199 -1.420", "H 1.600 -1.035 -2.727", "H -1.773 2.152 -1.131", "H -1.492 0.835 0.879"], "intermediate 1": ["O -2.090 0.474 -0.656", "Ge -1.508 -0.571 0.675", "Cl -2.597 0.603 2.243", "Cl -2.465 -2.494 1.058", "O 0.138 -0.305 1.285", "Ge 1.093 -1.261 2.545", "O 1.488 -0.245 -2.188", "O 1.352 1.432 -0.181", "O -0.441 -1.699 -0.892", "O -0.664 2.866 -0.753", "H -1.330 2.142 -0.692", "H 1.285 -2.666 1.961", "H 0.247 -1.252 3.823", "H 2.386 -0.449 2.645", "H 1.235 0.093 -3.063", "H 1.503 0.873 -1.008", "H 2.330 -0.712 -2.323", "H -0.907 3.506 -0.066", "H 0.938 0.774 0.478", "H -0.988 -2.142 -1.563", "H 0.248 -1.184 -1.389", "H 0.585 2.095 -0.409", "H -1.840 0.122 -1.528"], "saddle 2": ["O -0.280 -0.921 2.563", "Ge 0.796 0.044 1.519", "Cl 2.965 -0.220 1.440", "Cl 0.894 1.816 2.972", "O 0.105 1.090 0.182", "Ge 0.523 2.871 -0.281", "O -1.884 -2.278 -0.131", "O 0.643 -1.505 0.284", "O 1.494 -0.963 -2.115", "O -1.660 0.178 -1.209", "H -0.468 -0.455 3.394", "H 0.183 2.853 -1.772", "H -0.397 3.749 0.566", "H 2.011 2.996 0.035", "H -2.042 -3.056 -0.690", "H -2.446 -2.395 0.652", "H -0.729 0.638 -0.470", "H -0.284 -1.863 0.183", "H 0.992 -1.317 -0.650", "H 2.402 -1.266 -2.280", "H 1.532 0.003 -2.213", "H -1.892 -0.726 -0.867", "H -2.457 0.726 -1.111"], "intermediate 2": ["O 0.103 -1.984 1.882", "Ge -0.978 -1.261 0.664", "Cl -1.475 -3.254 -0.343", "Cl -3.068 -0.737 1.027", "O -0.272 -0.594 -0.906", "Ge -0.861 -0.791 -2.699", "O -1.064 2.498 0.024", "O -0.479 0.454 1.517", "O 2.133 0.746 1.943", "O 1.785 0.762 -0.760", "H 0.146 -2.950 1.782", "H -0.339 0.515 -3.297", "H -2.378 -0.884 -2.560", "H -0.172 -2.053 -3.212", "H -1.133 2.172 -0.889", "H -1.931 2.891 0.215", "H 0.627 0.006 -0.816", "H -0.724 1.270 0.965", "H 0.492 0.540 1.750", "H 2.419 1.543 2.417", "H 2.596 0.005 2.367", "H 2.076 0.779 0.184", "H 2.497 0.327 -1.255"], "saddle 3": ["O -1.616 -0.467 2.265", "Ge -0.528 0.666 1.417", "Cl 1.260 1.513 2.356", "Cl -1.842 2.495 1.850", "O 0.504 -0.960 1.018", "Ge -0.218 -2.644 0.577", "O -1.709 3.020 -1.496", "O 0.817 -0.015 -2.043", "O -0.679 0.900 -0.387", "O 2.784 -0.635 -0.331", "H -2.400 -0.012 2.614", "H -1.472 -2.332 -0.238", "H 0.923 -3.266 -0.231", "H -0.476 -3.314 1.924", "H -2.504 3.368 -1.060", "H -1.993 2.808 -2.400", "H 1.398 -0.817 0.596", "H 0.447 -0.829 -2.426", "H 1.641 -0.282 -1.553", "H 0.050 0.421 -1.195", "H -1.113 1.741 -0.749", "H 3.329 -1.433 -0.428", "H 3.397 0.076 -0.081"], "intermediate 3": ["O -2.034 -1.760 -1.725", "Ge -0.963 -2.067 -0.328", "Cl 0.777 -3.384 -0.527", "Cl -2.328 -3.708 0.558", "O 0.112 -0.601 -1.096", "Ge -0.566 0.988 -1.844", "O 2.477 -0.109 0.089", "O 0.725 0.622 1.904", "O -1.068 -1.069 1.179", "O -0.113 2.971 1.346", "H -2.835 -2.307 -1.681", "H -0.795 0.650 -3.316", "H -1.836 1.283 -1.049", "H 0.579 1.972 -1.590", "H 3.071 -0.847 0.303", "H 0.401 1.573 1.680", "H 3.030 0.563 -0.345", "H 1.020 -0.480 -0.705", "H 1.493 0.408 1.290", "H -1.542 -1.527 1.893", "H -0.014 -0.036 1.647", "H 0.303 3.661 1.890", "H 0.105 3.204 0.428"], "saddle 4": ["O 1.712 0.881 0.415", "Ge 0.683 0.566 1.842", "Cl 2.195 -0.091 3.259", "Cl -0.162 2.353 2.707", "O -1.060 0.973 -0.005", "Ge -2.137 2.416 -0.361", "O -0.415 -0.566 -2.281", "O -0.394 -0.848 1.862", "O 0.870 -2.996 0.601", "O 1.756 -1.345 -1.090", "H 1.221 1.422 -0.231", "H -3.092 2.498 0.834", "H -1.224 3.647 -0.466", "H -2.849 2.097 -1.683", "H -0.290 -0.071 -3.108", "H 0.392 -2.365 1.186", "H -1.068 -1.255 -2.487", "H -0.852 0.462 -0.819", "H -1.132 -0.648 1.250", "H 1.547 -3.414 1.158", "H 1.919 -0.527 -0.537", "H 1.447 -2.079 -0.409", "H 0.933 -1.107 -1.640"], "the products' complex": ["O -0.591 -2.259 -0.484", "Ge 0.679 -1.637 -1.527", "Cl 0.726 -2.909 -3.272", "Cl 2.620 -1.796 -0.595", "O 0.242 0.906 1.732", "Ge 1.215 -0.276 2.852", "O -2.026 0.980 -1.866", "O 1.476 1.927 -0.231", "O -1.846 -0.119 0.613", "O 0.507 0.058 -1.996", "H -1.077 -1.532 -0.010", "H 0.754 0.131 4.250", "H 2.659 0.085 2.513", "H 0.764 -1.666 2.408", "H -2.681 0.601 -2.474", "H -2.099 1.942 -1.974", "H -0.613 0.523 1.331", "H 0.784 1.334 0.954", "H 2.441 1.871 -0.144", "H -2.669 -0.177 1.123", "H -2.058 0.356 -0.229", "H -0.442 0.365 -2.023", "H 1.236 1.292 -0.949"]}, "run_times": ["search by a learned potential (OrbMol-v2) plus a model of solvation, 2 runs (13 to 23 atoms): 310 to 994 s each on 16 vCPUs (AMD EPYC).", "convergence of saddles, with the descents to their ends, by B3LYP-D4 in C-PCM water, in PySCF, 6 runs (23 atoms): 716 to 1,120 s each on 8 vCPUs (AMD EPYC, Intel Xeon).", "relaxation of the lowest candidates by B3LYP-D4 in C-PCM water, in PySCF, 6 runs (23 atoms): 100 to 590 s each on 8 vCPUs (AMD EPYC, Intel Xeon).", "vibrations by B3LYP-D4 in C-PCM water, in PySCF, 10 runs (10 to 23 atoms): 121 to 1,093 s each on 16 vCPUs (AMD EPYC, Intel Xeon).", "def2-TZVPD single points in PySCF, in four functionals in SMD water, and in ωB97M-V also in C-PCM and a vacuum, 16 runs (3 to 23 atoms): 18 to 1,148 s each on 4 vCPUs (AMD EPYC, Intel Xeon).", "search by a learned potential (OrbMol-v2) plus a model of solvation, 4 runs (3 to 10 atoms): 10 to 208 s each on 4 vCPUs (AMD EPYC).", "relaxation of the lowest candidates by B3LYP-D4 in C-PCM water, in PySCF, 5 runs (3 to 13 atoms): 17 to 227 s each on 4 vCPUs (AMD EPYC).", "vibrations by B3LYP-D4 in C-PCM water, in PySCF, 4 runs (3 to 13 atoms): 7 to 149 s each on 4 vCPUs (AMD EPYC, Intel Xeon)."]}